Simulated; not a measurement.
{"formula": "K2CaZr3O8", "space_group": "R3m", "property": "relaxed structure and formation energy", "method": {"name": "r²SCAN", "program": "dft", "known_error": "On oxides and halides in our tests, it missed measured formation enthalpies by 0.07 eV per atom and volumes by 1% on average. Its competing phases and elements may have used any of our builds. Put on one zero, their energies agreed within 0.13 meV per atom in nine of ten, but about one magnetic run in fifty ended in another state."}, "notes": ["A learned potential took the relaxation's first steps, and DFT finished it. No distortion of lower symmetry was looked for, except any that an order of spins or orbitals brings, so the crystal may be unstable against one.", "The hull is built from a list of measured and predicted phases of these elements, in the same method. Most of those were relaxed by a learned potential and then loosely by DFT, which in a few left the potential's cell as it was.", "In our tests the cohesive energies of 22 transition metals missed by 0.4 eV per atom on average, and a compound carries its elements' errors in proportion.", "A label such as K1 counts that element's sites, in the structure's order.", "The formation energy is relative to bcc K, fcc Ca, ω-Zr (lower in r²SCAN than its usual form) and O₂ molecules.", "Our list of phases has no other structure of this formula, so none was compared.", "The gap in r²SCAN is typically 20 to 30% too narrow, by our tests."], "structure": {"cell": {"a": 6.574, "c": 19.347}, "sites": [["K", "3a", 0, 0, 0], ["K", "3a", 0, 0, 0.354], ["Ca", "3a", 0, 0, 0.5212], ["Zr", "9b", 0.1653, 0.8347, 0.833], ["O", "3a", 0, 0, 0.2208], ["O", "3a", 0, 0, 0.7788], ["O", "9b", 0.1587, 0.8413, 0.1158], ["O", "9b", 0.186, 0.814, 0.5566]], "relaxed_in": "r²SCAN", "before_relaxation": {"source": "a calculated one from the Alexandria database", "space_group": "R3m", "cell": {"a": 6.639, "c": 19.589}, "sites": [["K", "3a", 0, 0, 0], ["K", "3a", 0, 0, 0.3541], ["Ca", "3a", 0, 0, 0.5213], ["Zr", "9b", 0.1652, 0.8348, 0.8333], ["O", "3a", 0, 0, 0.2215], ["O", "3a", 0, 0, 0.7788], ["O", "9b", 0.1588, 0.8412, 0.1158], ["O", "9b", 0.1855, 0.8145, 0.5571]]}}, "values": {"formation_energy_eV_per_atom": -3.194, "energy_above_hull_meV_per_atom": 72, "cohesive_energy_eV_per_atom": 6.31, "band_gap_eV": 4.71, "gap_is_direct": false, "least_direct_gap_eV": 4.78, "density_g_per_cm3": 3.58, "volume_Å3_per_atom": 17.24, "magnetic_order": "none", "dimensions_of_bonding": 3, "is_polar": true, "nearest_neighbours_Å": {"Zr–O": 2.1, "Ca–O": 2.23, "K–O": 2.58}, "neighbours": {"K1": "6 O (3 at 2.71 and 3 at 2.88 Å)", "K2": "4 O (1 at 2.58 and 3 at 2.71 Å) [KO₄, with angles of 79 and 133°]", "Ca": "6 O (3 at 2.23 and 3 at 2.43 Å) [CaO₆ octahedron, angles 78 to 111°]", "Zr": "6 O (4 at 2.10, 1 at 2.15 and 1 at 2.18 Å) [ZrO₆ octahedron, angles 79 to 101°]", "O1": "3 Zr at 2.18 Å and 1 K at 2.58 Å", "O2": "3 Zr at 2.15 Å", "O3": "2 Zr at 2.10 Å (104° apart), 1 Ca at 2.43 Å and 2 K at 2.71 and 2.88 Å", "O4": "2 Zr at 2.10 Å, 1 Ca at 2.23 Å and 1 K at 2.71 Å"}, "shortest_distances_of_other_pairs_Å": {"K–Ca": 3.23, "Zr–Zr": 3.26, "Ca–Zr": 3.31, "K–Zr": 3.74, "K–K": 3.82}, "lowest_mixture_of_other_formulas": [{"formula": "K4Zr5O12", "space_group": "P-3m1", "share_of_atoms": 0.75, "formation_energy_eV_per_atom": -3.19, "structure_is_from": "the Materials Project"}, {"formula": "Ca2ZrO4", "space_group": "Pbam", "share_of_atoms": 0.25, "formation_energy_eV_per_atom": -3.494, "structure_is_by_analogy": true}], "energy_above_that_mixture_meV_per_atom": 72}, "notes_on_the_results": {"notes": ["Through its 6 O, Ca shares edges with 6 Zr. Through its 6 O, Zr shares edges with 2 Ca and 4 Zr. That count leaves out K.", "No moments survive from a start with parallel spins.", "The band gap is indirect, from a point near k = (0.21, 0.39, 1) to Γ. The least direct gap lies at Γ. Here k is in the reciprocal axes of the conventional cell."]}, "run_times": {"relaxation_and_ground_state": ["The learned potential PET-MAD, first guess at the structure, which DFT may not use (14 atoms): 9 s on 4 vCPUs (AMD EPYC).", "r²SCAN single point, 2 runs (14 atoms): 21 s (50 k-points, spin-polarised) and 26 s (196 k-points) on 4 vCPUs (Intel Xeon).", "r²SCAN relaxation (14 atoms, 50 k-points, 5 steps): 23 s on 4 vCPUs (Intel Xeon).", "r²SCAN single point with band energies, 2 runs (14 atoms, 50 k-points): 22 s (bands at 17 k-points) and 42 s (bands at 49 k-points) on 4 vCPUs (Intel Xeon).", "Together these used 9.5 vCPU-minutes."]}}